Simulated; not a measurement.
{"formula": "LaBi2O6", "space_group": "P-31m", "property": "optical response and colour of a metal", "method": {"name": "r²SCAN", "program": "dft", "known_error": "In our tests on 21 metals, its reflectance near 633 nm missed the measured one by 4 percentage points in the median, but by 19 to 28 in copper, TiN and AuAl₂, and in an earlier test by 38 in VN."}, "notes": ["The spectrum is that of independent particles, without local fields or spin–orbit coupling. The free electrons' damping isn't calculated, but taken as 0.1 eV. The transitions between bands are smeared by 0.1 eV, and their lifetimes, which would smooth peaks and dips, are left out.", "A reflectance is a flat surface's at normal incidence, and the colour is that of its mirror reflection in daylight. They and ε are means over polarisations. The film is free-standing and has that mean ε, and the sunlight is AM1.5G. The sphere is far smaller than the wavelength, and a value for a range is a mean over photon energy.", "r²SCAN misplaces the f levels of La, so the transitions from or to them are unreliable.", "The lowest plasmon is taken as the first energy at which ε₁ rises through zero with an ε₂ under 2, or under 5 if that zero is sharp. The strongest peak of energy loss can lie far higher. Over 8 eV ε₁ often grazes zero, so the plasmon can be many eV wide, and another zero could have counted. Its energy hasn't been tested against measurement."], "caution": "The crystal's structure or ground state is in some doubt; see the notes after the results.", "structure": {"cell": {"a": 5.719, "c": 5.094}, "sites": [["La", "1a", 0, 0, 0], ["Bi", "2d", "1/3", "2/3", 0.5], ["O", "6k", 0.3588, 0, 0.2733]], "relaxed_in": "r²SCAN", "starting_structure": "a calculated one from the Alexandria database"}, "values": {"unscreened_plasma_energy_of_free_electrons_eV": 1.62, "least_unscreened_plasma_energy_over_polarisations_eV": 0.71, "polarisation_of_plasmon_and_onset": "across c", "lowest_plasmon_eV": 10.07, "interband_onset_eV": 0.67, "reflectance_percent": {"450 nm": 18, "550 nm": 16, "633 nm": 13, "650 nm": 13}, "permittivity_at_633_nm": {"ε1": 4.7, "ε2": 0.03}, "interband_ε2": {"0.5 eV": 0.03, "0.75 eV": 1.5, "1 eV": 1.2, "1.25 eV": 0.23, "1.5 eV": 0.01, "2 eV": 0.0, "3 eV": 1.6, "5 eV": 1.9}, "colour_CIELAB": {"L*": 47, "a*": -3, "b*": -5, "C*": 6}, "sunlight_absorbed_by_an_opaque_piece_percent": 85, "daylight_through_a_10_nm_film_percent": 92, "width_of_hyperbolic_range_eV": 0.27, "absorption_of_a_small_sphere_in_water_um2_per_um3": {"400 to 700 nm": 2.9, "700 to 1350 nm": 2.5}, "mean_interband_ε2_from_800_to_2500_nm": 0.72}, "ground_state": {"method": "r²SCAN", "program": "dft", "energy_above_hull_meV_per_atom": 111, "magnetic_order": "none"}, "notes_on_the_results": {"notes": ["The free electrons' plasma energy is 1.62 eV (1.9 across c and 0.7 along c). The plasmon is given for light polarised across c, where the crystal conducts best. That polarisation's ε₁ first rises through zero at 0.71 eV, but with an ε₂ of 2.5 that is too damped to count as a plasmon. With such a loss a zero counts only if its width is under a fifth of its energy, and this one's width is 0.27 eV, which depends on the assumed damping. The lowest zero that is sharp, or has little loss, is the plasmon at 10.07 eV. By axis, the lowest plasmons are: none under 8 eV (a zero at 0.71 eV is too damped) across c and 0.31 eV along c.", "Up to 8 eV, the mean ε₂ of the transitions between bands has local peaks of 2.1 at 0.9 eV, 3.1 at 4.7 eV and 8.1 at 7.1 eV. For light polarised across c, the ε₂ of the transitions between bands first reaches 1 at 0.67 eV. A clear window, in which it stays under 1 just above the plasmon, is looked for only where the plasmon lies under 5 eV.", "At 633 nm, depending on the polarisation, it reflects 12% across c and 16% along c, a contrast of 3 points by the unrounded values.", "Between 0.5 and 5 eV, a small sphere of it in water absorbs with its most prominent peak at 0.60 eV, where its cross-section for each volume is 21 μm² per μm³ and ε is −3.2 + 2.0i for the polarisation that absorbs most. The sphere's plasmon needs ε₁ near −3.5 and a small ε₂.", "From 0.36 eV to 0.63 eV the crystal is hyperbolic: ε₁ is negative for one polarisation and positive for another, and in both larger in size than ε₂. The loss matters least at 0.43 eV, where ε is −13 + 4.4i across c and 2.2 + 0.61i along c. Its lower end is set by the positive ε₁, and just beyond it ε is 0.96 + 1.1i along c. Its upper end is set by the negative ε₁, and just beyond it ε is −1.7 + 2.0i across c.", "The remaining notes are on the crystal's structure and ground state.", "By the formula's charges, its Bi has a partly filled s shell, so in the real crystal those ions may split into two valences and open a gap. In our tests BaBiO₃, SrBiO₃ and BiO₂ were metals with one Bi site, but had gaps in lower forms with two."]}, "run_times": {"this_property": ["r²SCAN single point with independent-particle optics (9 atoms, 576 k-points, 56 empty bands): 11 min on 4 vCPUs (AMD EPYC)."]}}